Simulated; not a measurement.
{"material": "amorphous Ga₆₀Sn₄₀ oxide", "family": "amorphous oxide semiconductors", "design": {"base": "Sn", "second": "Ga", "second_percent": 60, "third": null, "third_percent": 0, "fourth": null, "fourth_percent": 0}, "nominal_atomic_percent": {"Ga": 22.22, "O": 62.96, "Sn": 14.81}, "method": "One cell of this glass, which learned potentials quenched from the melt and DFT then relaxed. One cell's values scatter about the glass's. Springs kept the hot anions from pairing. So fast a quench leaves more disorder than a real glass has, and the composition may really crystallise or unmix. VASP then calculated the cells in r²SCAN+rVV10 at one k-point, without spin. A cell counts as relaxed if no force is over 0.15 eV/Å. A learned potential proposes how the ions follow a strain or a field, and directions in which it slides are pinned. That can leave one cell's modulus a fifth too high. The moduli are Voigt's averages, an upper bound. Neighbours are counted within 1.32 times the cation's usual distance to its three nearest anions, and their means are over the cations. The mean bond length averages each kind of bond's median. The formation energy is from the elements' crystals and molecules, whose runs had their own cutoff and k-meshes, with no correction. The electrons' responses are plain r²SCAN's. ε∞ is from our DFT code, by perturbation theory on a 3×3×3 mesh, with the cells as VASP had relaxed them. The ions' part of κ is VASP's, with Born charges from a finite field at one k-point. The spectrum is VASP's, of independent electrons on a 3×3×3 mesh, with the empty bands raised by HSE06's shift. Tauc's line is fitted where α is 30,000 to 200,000 per cm, and no gap is given where it ends well below the cells' lowest transitions. The index is at 633 nm, from our DFT code's ε∞, with that spectrum's dispersion.", "check_against_measurements": {"summary": "Against measurements on dense films and bulk glasses of oxides and oxynitrides, this method's mean error, and its root-mean-square error in a change, were: density 1% low and 5% (45 cases); Young's modulus 18% low and 21% (29 cases); index 1% high and 3% (34 cases); dielectric constant κ 3% low and 37% (76 cases); Tauc gap 13% low and 23% (31 cases, and 1 with no value). Over amorphous materials of all sorts, they were 1% high and 2% for 50 bond lengths, and 1% high and 13% for 53 coordination numbers. No formation energy or thermal conductivity was compared. Those cases had ε∞ from VASP's finite field at one k-point, so the index and κ with our DFT code's ε∞ haven't been compared with measurements.", "properties": {"density": {"bar": "met", "least_change_taken_as_resolved": "12%"}, "Young's modulus": {"bar": "missed, with an error in a change of 21% (23% among films), against a bar of 11% and 64% for predicting no change", "least_change_taken_as_resolved": "26%"}, "refractive index": {"bar": "missed, with an error in a change of 4.1% among films, against a bar of 3.5% and 19% for predicting no change", "least_change_taken_as_resolved": "7%"}, "dielectric constant κ": {"bar": "missed, with an error in a change of 37% (45% among films), against a bar of 15% and 90% for predicting no change", "least_change_taken_as_resolved": "57%"}, "mean bond length": {"bar": "missed, with an error in a change of 2.7% among films, against a bar of 2% and 22% for predicting no change", "least_change_taken_as_resolved": "4%"}, "mean coordination number": {"bar": "missed, with an error in a change of 13% (15% among films), against a bar of 10% and 69% for predicting no change", "least_change_taken_as_resolved": "17%"}}}, "atoms_in_the_cell": {"Ga": 22, "O": 63, "Sn": 15}, "density_g_per_cm3": 5.913, "youngs_modulus_gpa": 104.281, "mean_coordination": 5.135, "mean_bond_length_angstrom": 1.968, "formation_energy_ev_per_atom": -1.871, "static_dielectric_constant": 14.208, "refractive_index": 2.03, "bulk_modulus_gpa": 104.508, "shear_modulus_gpa": 39.095, "electronic_dielectric_constant": 3.962, "hse06_gap_between_levels_at_gamma_ev": 2.872, "failures": [], "structure_from_the_learned_potential": {"cubic_cell_side_angstrom": 10.68, "positions_angstrom": {"Ga": [[0.245, 1.036, 3.031], [0.383, 10.664, 5.955], [8.295, 0.14, 10.224], [10.056, 3.166, 0.211], [1.74, 6.835, 9.457], [5.286, 10.54, 9.301], [10.579, 8.539, 3.838], [4.776, 0.86, 2.974], [6.651, 5.81, 4.639], [6.655, 5.046, 7.791], [8.841, 7.77, 6.402], [4.378, 6.958, 8.33], [2.777, 9.684, 4.33], [4.737, 4.921, 10.258], [10.263, 9.353, 8.454], [3.623, 1.826, 0.551], [2.741, 9.758, 8.204], [0.708, 0.353, 10.607], [2.112, 3.281, 9.366], [4.599, 4.158, 2.417], [0.748, 3.321, 5.314], [3.667, 4.309, 6.453]], "O": [[4.281, 0.135, 7.753], [3.325, 5.44, 2.445], [4.898, 5.612, 7.073], [1.2, 9.896, 9.21], [4.013, 2.406, 2.302], [9.072, 0.518, 3.122], [0.39, 8.784, 6.805], [9.613, 8.279, 2.373], [3.03, 8.503, 2.902], [4.062, 10.666, 1.521], [6.755, 9.335, 3.126], [1.037, 0.138, 1.697], [8.18, 3.521, 3.625], [9.672, 9.539, 10.335], [8.01, 1.619, 5.78], [1.338, 5.621, 7.926], [10.029, 6.36, 6.397], [8.504, 3.732, 8.564], [3.424, 6.149, 9.727], [8.278, 3.511, 0.669], [10.228, 5.622, 1.282], [1.167, 7.337, 4.398], [5.578, 4.322, 3.995], [10.432, 3.396, 6.906], [0.244, 4.684, 4.24], [5.573, 8.273, 7.764], [2.74, 5.738, 5.593], [7.559, 1.296, 8.855], [9.89, 1.418, 10.212], [2.645, 7.85, 7.947], [3.357, 3.688, 10.656], [5.24, 7.024, 4.223], [5.861, 6.364, 9.453], [2.594, 3.065, 5.335], [3.472, 8.428, 5.49], [7.297, 1.084, 0.836], [9.23, 9.141, 5.06], [10.512, 7.019, 9.386], [5.773, 3.883, 8.932], [0.417, 4.019, 9.678], [0.962, 10.021, 4.222], [6.496, 1.425, 3.541], [10.261, 2.726, 2.077], [3.84, 0.477, 4.522], [10.002, 0.385, 7.426], [0.263, 1.6, 4.808], [8.549, 8.761, 7.939], [2.094, 0.129, 6.645], [6.783, 9.637, 9.909], [5.223, 7.631, 1.226], [5.097, 1.5, 10.135], [6.313, 10.181, 5.751], [5.759, 4.17, 0.947], [1.691, 7.828, 0.435], [3.882, 9.358, 9.798], [7.807, 6.177, 3.153], [7.223, 7.304, 5.686], [2.085, 1.573, 10.206], [8.067, 7.408, 0.364], [2.99, 3.1, 7.79], [5.06, 2.769, 6.226], [7.258, 4.59, 6.021], [8.1, 6.195, 8.184]], "Sn": [[3.516, 1.515, 6.413], [1.339, 7.005, 6.413], [3.214, 6.718, 3.891], [8.956, 2.062, 7.532], [10.171, 7.578, 0.622], [6.659, 2.928, 5.037], [7.757, 10.458, 4.468], [9.991, 5.132, 8.11], [7.234, 7.788, 9.185], [3.567, 8.734, 0.99], [7.014, 7.733, 2.053], [8.203, 2.106, 2.244], [5.511, 8.411, 5.752], [9.52, 4.903, 2.946], [6.749, 2.725, 10.192]]}}, "structure_relaxed_by_dft": {"cubic_cell_side_angstrom": 10.667, "positions_angstrom": {"Ga": [[0.259, 1.026, 3.031], [0.369, 10.648, 5.947], [8.279, 0.14, 10.22], [10.056, 3.175, 0.219], [1.732, 6.836, 9.439], [5.287, 10.523, 9.287], [10.559, 8.536, 3.829], [4.789, 0.838, 2.958], [6.642, 5.812, 4.642], [6.67, 5.018, 7.79], [8.84, 7.774, 6.401], [4.376, 6.948, 8.319], [2.779, 9.679, 4.336], [4.73, 4.928, 10.264], [10.255, 9.318, 8.455], [3.596, 1.816, 0.554], [2.746, 9.742, 8.174], [0.698, 0.343, 10.585], [2.108, 3.295, 9.348], [4.579, 4.14, 2.42], [0.755, 3.314, 5.314], [3.681, 4.298, 6.432]], "O": [[4.292, 0.136, 7.729], [3.306, 5.431, 2.434], [4.913, 5.613, 7.049], [1.211, 9.876, 9.192], [3.997, 2.387, 2.314], [9.066, 0.513, 3.107], [0.376, 8.759, 6.787], [9.58, 8.268, 2.37], [3.038, 8.496, 2.902], [4.056, 10.64, 1.503], [6.734, 9.34, 3.114], [1.055, 0.129, 1.689], [8.182, 3.521, 3.622], [9.672, 9.531, 10.349], [7.999, 1.612, 5.777], [1.329, 5.606, 7.913], [10.014, 6.342, 6.377], [8.46, 3.733, 8.527], [3.413, 6.148, 9.723], [8.266, 3.509, 0.657], [10.224, 5.621, 1.28], [1.164, 7.328, 4.383], [5.567, 4.321, 3.996], [10.423, 3.383, 6.913], [0.259, 4.697, 4.248], [5.573, 8.279, 7.766], [2.742, 5.724, 5.582], [7.529, 1.29, 8.846], [9.862, 1.423, 10.195], [2.635, 7.832, 7.925], [3.342, 3.692, 10.659], [5.23, 7.024, 4.209], [5.857, 6.353, 9.451], [2.604, 3.045, 5.312], [3.464, 8.416, 5.503], [7.276, 1.084, 0.85], [9.217, 9.152, 5.057], [10.49, 7.046, 9.357], [5.746, 3.873, 8.925], [0.404, 4.039, 9.661], [0.961, 10.017, 4.205], [6.503, 1.435, 3.532], [10.266, 2.729, 2.079], [3.862, 0.473, 4.523], [9.996, 0.381, 7.439], [0.237, 1.6, 4.813], [8.525, 8.766, 7.941], [2.097, 0.12, 6.616], [6.775, 9.617, 9.926], [5.213, 7.601, 1.218], [5.078, 1.493, 10.125], [6.303, 10.174, 5.746], [5.763, 4.152, 0.961], [1.676, 7.819, 0.445], [3.881, 9.325, 9.773], [7.805, 6.173, 3.156], [7.215, 7.304, 5.691], [2.062, 1.579, 10.176], [8.06, 7.398, 0.367], [2.998, 3.094, 7.775], [5.07, 2.767, 6.215], [7.269, 4.584, 6.012], [8.102, 6.193, 8.182]], "Sn": [[3.526, 1.509, 6.399], [1.338, 6.984, 6.395], [3.204, 6.712, 3.879], [8.938, 2.048, 7.53], [10.161, 7.575, 0.622], [6.661, 2.932, 5.024], [7.743, 10.46, 4.461], [9.969, 5.121, 8.09], [7.223, 7.779, 9.18], [3.555, 8.712, 0.982], [6.999, 7.723, 2.053], [8.206, 2.109, 2.24], [5.501, 8.403, 5.754], [9.522, 4.909, 2.952], [6.721, 2.721, 10.191]]}}, "run_times": ["r²SCAN response to a field in our DFT code, 4 runs (97 to 100 atoms): 27 to 29 s each on one H100."]}